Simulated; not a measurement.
{"material": "amorphous SiO₂/largely crystalline HfO₂ with an oxide layer of 50% Bi and 50% Sn, at 3.6×10¹⁴ cations/cm²", "family": "thinner and thicker dipole layers between amorphous silica and largely crystalline hafnia", "design": {"dopant": "Bi", "codopant": "Sn", "share": 50, "cations": 4}, "added_cations_1e14_per_cm2": {"Bi": 1.81, "Sn": 1.81}, "method": "Learned potentials made this structure. NEP89 quenched the two films, and PET-MAD relaxed them, and then, with every mass set to 25 u, melted the middle of the stack at 5000 K, held it at 3200 K for 4.5 ps, cooled it to 1400 K in 9 ps and then to 100 K, and relaxed it. r²SCAN at 500 eV (PAW, Γ point, dipole correction) then relaxed it for up to 12 steps, towards 0.12 eV/Å. Atoms tagged 0 stayed where the potentials put them, and those tagged 2 moved as one body. The undoped stacks' and crystalline oxides' values were calculated beforehand in the DFT code, with the same PAW files. A threshold shift is the vacuum step of a blank, which is the same stack with a layer of HfO₂, less this stack's. The blank's layer has as many cations as this one. What HSE06 adds to the blank is taken from a blank with eight. No cell was tested for whether bonds still join the silica to the hafnia.", "check_against_measurements": "At this dose the method failed its check. With La, Al and Y, mean shifts from the blank were 0.165 V off, where predicting no shift gives 0.166, though the three came out in the measured order. From the stack with no layer, which wasn't the check's zero, they were 0.05 V off. The measured values were interpolated or scaled from other doses, and the other elements and quantities are unchecked at this one. No measured shift was compared for Bi. No measured shift was compared for Sn.", "limits": "There is no silicon channel, gate metal or fixed charge, and the layer was put at the interface by hand. The potentials have no explicit long-range electrostatics. PET-MAD's energies favour large dipoles more than r²SCAN's do, so it probably exaggerates differences between layers. The slab's free faces can set its gap. The melt's height is fixed by an assumed volume for each oxide, which the added thickness mostly repeats.", "note": "This is one small glass. Its step scatters from glass to glass by 0.6 to 1.2 V, depending on the layer, so only the mean of many is a prediction. A state's shares are as the DFT code divides it among the atoms, and another division would give other shares.", "zero_of_the_shifts": "The blank only adds HfO₂ to HfO₂, which should shift nothing, yet its vacuum step lies 0.21 ± 0.05 V from that of the stack with no layer, for an unknown cause. So the zero of these shifts is unsure by about that much, and those from the blank were mostly more negative than the measured ones. This layer's mean shift is negative from the blank and positive from the stack with no layer, so the calculation doesn't show which way it moves a threshold.", "threshold_shift_of_all_cells_V": {"mean": -0.192, "standard_error": 0.061, "cells": 123, "mean_from_the_stack_with_no_layer": 0.01}, "left_out_of_the_mean_because": "the gap was under 0.2 eV", "r2SCAN": {"vacuum_step_hafnia_less_silica_eV": -0.828, "slab_gap_eV": 0.014, "highest_filled_state_shares": {"O": 0.93, "Si": 0.0, "Hf": 0.03, "Sn": 0.04, "Bi": 0.0}, "lowest_empty_state_shares": {"O": 0.58, "Si": 0.01, "Hf": 0.02, "Sn": 0.38, "Bi": 0.01}, "threshold_shift_V": -0.959, "largest_force_left_eV_per_angstrom": 0.09, "dopants": {"Bi": {"effective_coordination_number": 4.06, "oxygen_bond_angstrom": 2.243, "share_of_its_oxygens_on_Si": 0.12, "share_of_its_oxygens_on_Hf": 0.88}, "Sn": {"effective_coordination_number": 4.37, "oxygen_bond_angstrom": 2.055, "share_of_its_oxygens_on_Si": 0.56, "share_of_its_oxygens_on_Hf": 0.67}}, "Si_O_Si_bridges": 42, "oxygens_on_one_Si": 12, "O_O_bonds": 0}, "structure_from_the_learned_potentials": {"cell_angstrom": [10.5, 10.5, 28.0], "elements": "O O O O O Si Si O Si Si Si Si O O O O O O Si O O O Si O Si Si O Si Si O O O O O O Si O O O O Si O O O O Si Si Si O O O Si Si Si O O O O O O O Si O O O Si O O Si Si O O Hf O O O Hf Hf O O O O Hf O O Hf O O Hf O Hf O O O Hf O O O O O Hf Hf O O O O O O O Hf O O O O O O O Hf Hf Hf Hf O O O O O Hf O O Hf Hf O O Hf Hf O O Hf Hf O Hf Hf O O O O Sn O O Bi Bi Sn O O O", "tags": "00011101110100101100001110110011101000110001010010101100001001111000111112211211212111211122221112222112222221121112112221112222221211211211122111111111111", "positions_angstrom": [[0.65, 7.372, 8.656], [7.923, 1.244, 8.884], [8.606, 9.774, 5.871], [9.896, 1.817, 13.644], [2.82, 10.301, 11.251], [8.206, 6.48, 9.94], [7.054, 9.508, 6.314], [7.127, 6.249, 11.098], [8.012, 2.819, 9.231], [6.68, 5.832, 12.607], [3.577, 5.791, 7.246], [3.36, 9.384, 12.515], [9.646, 9.429, 8.179], [1.666, 3.479, 5.319], [8.959, 7.898, 10.147], [0.365, 2.667, 7.418], [1.279, 4.032, 9.929], [3.232, 5.29, 11.291], [6.63, 6.561, 7.049], [2.725, 1.775, 6.941], [2.504, 6.864, 6.647], [7.392, 6.573, 8.494], [9.433, 9.598, 16.167], [0.858, 1.427, 11.446], [5.954, 2.908, 13.26], [6.426, 0.661, 8.622], [5.47, 0.893, 9.91], [10.314, 4.106, 10.628], [10.016, 9.482, 6.611], [9.395, 3.806, 5.547], [9.318, 2.925, 10.146], [9.442, 5.417, 10.169], [2.4, 9.5, 13.885], [0.58, 0.2, 6.428], [6.957, 1.737, 13.721], [1.262, 1.297, 7.431], [8.175, 3.65, 7.86], [7.003, 2.709, 5.62], [6.588, 3.257, 9.915], [3.882, 3.208, 9.8], [0.353, 3.848, 6.271], [1.536, 0.612, 8.859], [5.041, 6.431, 7.338], [2.753, 6.002, 13.78], [3.737, 4.37, 6.501], [3.582, 6.36, 12.466], [5.783, 1.675, 5.93], [3.136, 2.977, 5.936], [9.823, 2.038, 16.604], [4.432, 2.27, 5.202], [10.213, 1.568, 19.182], [7.929, 3.869, 6.273], [2.842, 4.476, 9.964], [1.458, 0.262, 10.491], [6.676, 9.743, 7.887], [6.801, 7.912, 6.144], [5.627, 1.62, 7.564], [6.175, 0.134, 5.488], [7.628, 6.521, 13.722], [0.434, 5.36, 6.888], [0.163, 8.031, 6.194], [10.229, 8.523, 9.378], [0.516, 9.422, 10.454], [6.774, 4.229, 12.767], [3.187, 7.852, 11.964], [0.928, 6.899, 7.1], [2.892, 5.455, 8.678], [7.207, 5.324, 6.162], [5.221, 2.458, 10.387], [0.636, 2.373, 12.809], [1.99, 2.403, 13.718], [0.102, 6.943, 14.345], [8.885, 6.094, 15.196], [1.417, 0.225, 20.785], [10.161, 8.33, 22.795], [8.6, 3.533, 18.331], [10.383, 3.804, 17.437], [3.164, 1.641, 21.268], [6.534, 1.403, 19.086], [10.021, 7.275, 19.055], [6.666, 0.271, 22.739], [2.01, 7.63, 16.446], [10.162, 6.89, 21.271], [0.455, 9.688, 15.591], [9.044, 7.995, 16.173], [8.399, 1.375, 18.296], [4.913, 8.004, 20.981], [4.4, 8.331, 15.757], [1.514, 0.983, 18.515], [5.081, 2.43, 11.972], [4.914, 9.478, 22.37], [8.424, 5.476, 20.785], [3.163, 0.272, 22.741], [8.41, 8.002, 20.983], [3.297, 2.409, 15.259], [2.247, 1.06, 16.577], [6.621, 8.757, 17.232], [6.66, 8.33, 22.798], [4.913, 2.756, 20.978], [6.665, 5.52, 22.74], [4.914, 4.227, 22.368], [3.185, 4.511, 17.8], [4.841, 9.756, 12.962], [10.166, 5.521, 22.745], [3.164, 5.522, 22.743], [3.164, 8.332, 22.795], [8.424, 0.224, 20.785], [1.416, 5.474, 20.786], [10.166, 0.27, 22.743], [1.413, 7.533, 18.45], [2.637, 4.223, 15.891], [8.414, 2.753, 20.983], [3.323, 1.426, 19.18], [0.168, 3.858, 12.199], [10.426, 4.787, 15.656], [1.413, 8.003, 20.984], [1.48, 9.513, 18.039], [1.606, 5.988, 15.353], [3.162, 6.892, 21.27], [6.661, 6.891, 21.271], [1.414, 9.477, 22.37], [1.353, 5.572, 17.646], [4.07, 9.634, 17.907], [4.497, 0.579, 15.73], [4.918, 0.228, 20.784], [10.165, 3.08, 22.792], [8.414, 9.476, 22.37], [6.662, 3.082, 22.794], [1.416, 2.753, 20.981], [1.416, 4.226, 22.37], [8.156, 7.762, 18.158], [3.166, 3.081, 22.794], [6.533, 7.097, 19.103], [4.876, 0.998, 17.956], [6.663, 1.643, 21.269], [4.334, 2.869, 17.261], [8.08, 6.01, 17.094], [8.417, 4.226, 22.369], [4.955, 7.742, 17.807], [7.148, 1.782, 16.684], [2.7, 9.574, 16.137], [10.165, 1.64, 21.268], [4.915, 5.477, 20.784], [7.98, 4.05, 15.363], [4.633, 5.777, 17.278], [3.228, 7.075, 19.101], [8.466, 1.974, 15.014], [4.886, 3.219, 14.419], [9.049, 9.944, 17.735], [6.825, 4.134, 17.181], [5.884, 9.624, 14.841], [0.265, 9.009, 13.561], [8.493, 10.402, 15.14], [5.164, 6.334, 12.788], [1.577, 3.105, 18.173]]}, "structure_after_r2SCAN": {"cell_angstrom": [10.5, 10.5, 28.0], "elements": "O O O O O Si Si O Si Si Si Si O O O O O O Si O O O Si O Si Si O Si Si O O O O O O Si O O O O Si O O O O Si Si Si O O O Si Si Si O O O O O O O Si O O O Si O O Si Si O O Hf O O O Hf Hf O O O O Hf O O Hf O O Hf O Hf O O O Hf O O O O O Hf Hf O O O O O O O Hf O O O O O O O Hf Hf Hf Hf O O O O O Hf O O Hf Hf O O Hf Hf O O Hf Hf O Hf Hf O O O O Sn O O Bi Bi Sn O O O", "tags": "00011101110100101100001110110011101000110001010010101100001001111000111112211211212111211122221112222112222221121112112221112222221211211211122111111111111", "positions_angstrom": [[0.65, 7.372, 8.656], [7.923, 1.244, 8.884], [8.606, 9.774, 5.871], [9.873, 1.658, 13.481], [2.802, 10.309, 11.118], [8.17, 6.494, 9.928], [7.054, 9.508, 6.314], [7.016, 6.294, 11.014], [7.95, 2.824, 9.224], [6.467, 5.895, 12.473], [3.577, 5.791, 7.246], [3.199, 9.297, 12.325], [9.646, 9.429, 8.179], [1.666, 3.479, 5.319], [8.944, 7.9, 10.16], [0.365, 2.667, 7.418], [1.194, 4.017, 9.868], [3.171, 5.159, 11.242], [6.63, 6.561, 7.049], [2.725, 1.775, 6.941], [2.504, 6.864, 6.647], [7.392, 6.573, 8.494], [9.168, 9.542, 15.962], [0.843, 1.456, 11.349], [5.815, 2.921, 13.127], [6.426, 0.661, 8.622], [5.443, 0.856, 9.899], [10.252, 4.111, 10.605], [10.016, 9.482, 6.611], [9.395, 3.806, 5.547], [9.221, 2.947, 10.184], [9.393, 5.436, 10.192], [2.109, 9.408, 13.618], [0.58, 0.2, 6.428], [6.91, 1.778, 13.393], [1.262, 1.297, 7.431], [8.175, 3.65, 7.86], [7.003, 2.709, 5.62], [6.498, 3.228, 9.878], [3.78, 3.125, 9.672], [0.353, 3.848, 6.271], [1.536, 0.612, 8.859], [5.041, 6.431, 7.338], [2.557, 6.063, 13.602], [3.737, 4.37, 6.501], [3.416, 6.351, 12.293], [5.783, 1.675, 5.93], [3.136, 2.977, 5.936], [9.652, 1.997, 16.383], [4.432, 2.27, 5.202], [9.776, 1.587, 18.962], [7.929, 3.869, 6.273], [2.771, 4.402, 9.885], [1.417, 0.267, 10.438], [6.676, 9.743, 7.887], [6.801, 7.912, 6.144], [5.627, 1.62, 7.564], [6.175, 0.134, 5.488], [7.382, 6.596, 13.604], [0.434, 5.36, 6.888], [0.163, 8.031, 6.194], [10.208, 8.51, 9.374], [0.452, 9.427, 10.502], [6.517, 4.301, 12.637], [2.988, 7.804, 11.702], [0.928, 6.899, 7.1], [2.892, 5.455, 8.678], [7.207, 5.324, 6.162], [5.119, 2.42, 10.315], [0.591, 2.354, 12.712], [1.933, 2.388, 13.621], [-0.119, 6.999, 14.035], [8.65, 6.067, 14.986], [0.97, 0.22, 20.537], [9.714, 8.325, 22.548], [8.196, 3.489, 17.988], [10.024, 3.833, 17.151], [2.717, 1.636, 21.021], [6.14, 1.4, 18.822], [9.642, 7.244, 18.836], [6.218, 0.266, 22.492], [1.703, 7.622, 16.227], [9.715, 6.885, 21.024], [0.213, 9.672, 15.386], [8.855, 7.936, 16.004], [8.012, 1.369, 18.042], [4.466, 7.999, 20.734], [4.1, 8.308, 15.588], [1.025, 1.006, 18.198], [4.87, 2.45, 11.896], [4.466, 9.473, 22.122], [7.977, 5.471, 20.538], [2.716, 0.267, 22.494], [7.963, 7.997, 20.736], [3.163, 2.418, 15.189], [1.996, 1.045, 16.365], [6.304, 8.655, 16.984], [6.212, 8.325, 22.55], [4.466, 2.751, 20.73], [6.218, 5.516, 22.493], [4.467, 4.222, 22.121], [2.832, 4.536, 17.691], [4.615, 9.643, 12.928], [9.719, 5.516, 22.498], [2.717, 5.518, 22.495], [2.717, 8.327, 22.548], [7.978, 0.219, 20.538], [0.969, 5.47, 20.538], [9.719, 0.265, 22.495], [1.024, 7.519, 18.218], [2.425, 4.242, 15.731], [7.967, 2.748, 20.735], [2.796, 1.382, 18.975], [0.116, 3.855, 12.179], [10.23, 4.806, 15.349], [0.966, 7.998, 20.737], [1.114, 9.503, 17.795], [1.416, 5.958, 15.149], [2.715, 6.887, 21.023], [6.214, 6.886, 21.024], [0.967, 9.472, 22.123], [0.992, 5.571, 17.412], [3.696, 9.526, 17.785], [4.271, 0.544, 15.696], [4.471, 0.224, 20.537], [9.718, 3.075, 22.545], [7.967, 9.471, 22.123], [6.215, 3.077, 22.547], [0.969, 2.748, 20.734], [0.969, 4.221, 22.122], [7.806, 7.659, 17.928], [2.719, 3.076, 22.547], [6.16, 7.042, 18.878], [4.4, 0.928, 17.91], [6.216, 1.638, 21.022], [4.002, 2.861, 17.208], [7.777, 5.939, 16.836], [7.97, 4.222, 22.122], [4.606, 7.654, 17.62], [6.979, 1.734, 16.317], [2.444, 9.547, 16.007], [9.718, 1.635, 21.021], [4.468, 5.472, 20.536], [7.878, 4.008, 15.06], [4.287, 5.734, 17.073], [2.816, 6.969, 18.866], [8.359, 1.899, 14.736], [4.862, 3.149, 14.421], [8.723, 9.956, 17.476], [6.478, 4.0, 16.695], [5.666, 9.577, 14.799], [0.107, 8.952, 13.471], [8.32, 10.295, 14.82], [4.978, 6.448, 12.659], [1.184, 3.126, 17.93]]}, "run_times": ["melt and quench of 2 cells with the learned potential PET-MAD, 64 runs (155 atoms): 1,879 to 5,284 s each on 4 vCPUs (AMD EPYC, Intel Xeon).", "r²SCAN relaxation, 128 runs (155 atoms): 81 to 1,087 s each on 16 vCPUs (AMD EPYC, Intel Xeon).", "HSE06 single point, 4 runs (155 atoms): 502 to 830 s each on 16 vCPUs (AMD EPYC, Intel Xeon)."]}